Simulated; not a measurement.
{"formula": "Ba2VS3F2", "space_group": "Pnma", "property": "lattice thermal conductivity", "of": {"temperature_K": 300}, "method": {"name": "the phonons' Boltzmann equation with three-phonon, four-phonon and isotope scattering but none by spins, and wave-like tunnelling between branches, on forces from r²SCAN", "program": "The DFT code, phono3py 4.13 and FourPhonon 1.3, with our own scripts for the force constants", "known_error": "In our test of r²SCAN near 300 K on 44 crystals that are bonded in three dimensions, it lay typically 13% above single crystals' measured values and 50% above polycrystals', and one in ten was off by a factor of 2. None of those was a metal or a magnet, or held hydrogen."}, "notes": ["The crystal is taken as perfectly ordered, and any mixing of its elements on one kind of site, as in a solid solution, would usually lower the conductivity, and greatly if their masses differ widely.", "The conductivity is a mean over directions, for the perfect lattice as it is at 0 K, whether or not that survives to this temperature.", "The force constants were fitted to the forces in 46 randomly displaced supercells, with Born charges found by perturbation theory with PBEsol+U, on the crystal as relaxed in that, with a U of 2.4 eV on V.", "The forces are those of the ferromagnetic state that was calculated, at 0 K. Heat that the spins carry is left out, and so is their scattering of phonons. That scattering would lower the lattice's part, above all where the spins are disordered. In our test at 300 K, MnF₂, MnO and MnTe, and NiO and Fe₂O₃ with a U, came out at 0.7 to 1.4 times their measured conductivities, but Cr₂O₃ at 3.4 times.", "The strongest bonds set the cubic forces' share, which says little of a loosely held atom.", "The carriers' medians are weighted by the heat that each mode carries, and that of the free path needn't be the product of the other two. These medians follow whichever modes still carry the heat, so more scattering can raise them.", "Branches are counted from the lowest at each wavevector.", "The phonons' mesh has 147 wavevectors, and a listed mode's share of the heat is that of all its equivalent wavevectors together. The modes nearest Γ also stand for the longer waves that the mesh misses, so their shares, and those of the lowest frequencies, depend on the mesh.", "Tunnelling between branches is in the conductivity, and is left out of the shares of the heat and of the medians.", "An element's sites are numbered in the order in which the structure lists them.", "The heat capacity and the diffusivity too are the vibrations' alone.", "Wavevectors q are in the reciprocal axes of the conventional cell.", "The remaining notes are on the crystal's structure and ground state.", "r²SCAN can choose the wrong magnetic order, or give one to a crystal that really has none."], "caution": "The crystal's structure or ground state is in some doubt; see the notes after the results.", "values": {"conductivity_W_per_m_K": 2.3, "conductivity_by_axis_W_per_m_K": {"a": 2.9, "b": 2.2, "c": 1.9}, "isotopically_pure_conductivity_W_per_m_K": 2.4, "conductivity_in_100_nm_grains_W_per_m_K": 1.6, "conductivity_by_axis_within_one_100_nm_grain_W_per_m_K": {"a": 2.1, "b": 1.4, "c": 1.4}, "frequency_below_which_heat_is_carried_in_100_nm_grains_cm-1": {"50%": 50, "90%": 198}, "percent_of_heat_by_the_lowest_three_branches_in_100_nm_grains": 46, "lattice_thermal_diffusivity_mm2_per_s": 1.4, "isochoric_heat_capacity_MJ_per_m3_K": 1.64, "heat_carriers": {"median_free_path_nm": 34, "median_speed_km_per_s": 2.1, "median_lifetime_ps": 14, "percent_of_heat_capacity_that_carries_half_the_heat": 0.71}, "frequency_below_which_heat_is_carried_cm-1": {"50%": 39, "90%": 113}, "percent_of_heat_by_frequency_cm-1": {"0 to 25": 22, "25 to 50": 42, "50 to 75": 20, "75 to 100": 5, "100 to 125": 3, "125 to 150": 1, "150 to 175": 1, "175 to 200": 1, "200 to 225": 2, "over 225": 5}, "percent_of_heat_by_branch": {"1": 18, "2": 21, "3": 18, "4": 7, "5": 10, "6": 4, "7 to 96": 21}, "modes_that_carry_the_most_heat": [{"branch": 3, "at": "q = (0, 1/3, 0)", "equivalent_wavevectors": 2, "frequency_cm-1": 26, "speed_km_per_s": 4.4, "lifetime_ps": 67, "percent_of_heat": 6.8}, {"branch": 1, "at": "q = (1/7, 0, 0)", "equivalent_wavevectors": 2, "frequency_cm-1": 18, "speed_km_per_s": 2.3, "lifetime_ps": 90, "percent_of_heat": 3.5}, {"branch": 2, "at": "q = (0, 0, 1/7)", "equivalent_wavevectors": 2, "frequency_cm-1": 17, "speed_km_per_s": 2.3, "lifetime_ps": 88, "percent_of_heat": 3.2}, {"branch": 3, "at": "q = (1/7, 0, 0)", "equivalent_wavevectors": 2, "frequency_cm-1": 32, "speed_km_per_s": 4.0, "lifetime_ps": 26, "percent_of_heat": 3.1}, {"branch": 5, "at": "q = (1/7, 1/3, 0)", "equivalent_wavevectors": 4, "frequency_cm-1": 43, "speed_km_per_s": 4.1, "lifetime_ps": 16, "percent_of_heat": 3.1}, {"branch": 2, "at": "q = (0, 1/3, 1/7)", "equivalent_wavevectors": 4, "frequency_cm-1": 23, "speed_km_per_s": 2.4, "lifetime_ps": 40, "percent_of_heat": 2.5}, {"branch": 1, "at": "q = (1/7, 1/3, 1/7)", "equivalent_wavevectors": 8, "frequency_cm-1": 26, "speed_km_per_s": 2.1, "lifetime_ps": 25, "percent_of_heat": 2.3}, {"branch": 2, "at": "q = (1/7, 1/3, 0)", "equivalent_wavevectors": 4, "frequency_cm-1": 23, "speed_km_per_s": 2.3, "lifetime_ps": 37, "percent_of_heat": 2.3}], "heat_capacity_weighted_anharmonic_linewidth_percent_of_frequency": 2.2, "cubic_forces_at_classical_thermal_displacements_percent_of_harmonic": 20, "four_phonon_percent_of_heat_carrying_phonons_scattering": 6, "tunnelling_percent_of_conductivity": 8}, "structure": {"cell": {"a": 6.168, "b": 18.707, "c": 6.394}, "sites": [["Ba", "8d", 0.2489, 0.0784, 0.0027], ["V", "4c", 0.3369, 0.25, 0.4053], ["S", "4c", 0.2089, 0.25, 0.0739], ["S", "8d", 0.2494, 0.1446, 0.5198], ["F", "8d", -0.0002, 0.4999, 0.749]], "relaxed_in": "r²SCAN", "starting_structure": "a guess, made by putting other elements into another crystal's structure, and relaxing or resizing it with learned potentials"}, "ground_state": {"method": "r²SCAN", "program": "dft", "energy_above_hull_meV_per_atom": 0, "magnetic_order": "ferromagnetic", "kind_of_order_is_decided_in_this_method": false}, "notes_on_the_results": {"notes": ["The conductivity would be 7% higher without four-phonon scattering, and unchanged in the relaxation-time approximation.", "Our own correction for the longest sound waves, which phono3py's mesh samples poorly, gives 16% of the conductivity.", "The grains' walls are taken to scatter every phonon. The conductivity in grains includes 0.18 W/(m K) of tunnelling, which was calculated again with the walls' scattering added to the modes' widths. The values by axis within one grain include tunnelling.", "Tunnelling isn't calculated again for the mean values without four-phonon scattering and with one isotope of each element, but is held at 0.18 W/(m K).", "By the fitted force constants, the lowest optical mode at Γ is 34 cm⁻¹, moving the atoms mostly along c, with 80% of its kinetic energy on Ba and 10% on F; and the lowest mode of the waves that double the cell, at q = (0, 1/2, 0), is 21 cm⁻¹, moving the atoms mostly along c, with 64% of its kinetic energy on Ba and 19% on S (13% on S2). Under 40 cm⁻¹ the fit can be off by tens of cm⁻¹, and can hide a weak instability. A mode can be low because its atoms are heavy, so these shares needn't show which atom is held most loosely.", "A separate calculation of its harmonic spectrum, by frozen waves, found no imaginary mode at its own wavevectors.", "The remaining notes are on the crystal's structure and ground state.", "The magnetic order is undecided, since the lowest states are too close to rank with confidence.", "Without a U, the gap in r²SCAN of a compound with moments on an open d shell can be several times too narrow."]}, "run_times": {"this_property": ["Drawing of randomly displaced supercells: 3 s on 4 vCPUs (AMD EPYC).", "r²SCAN single point, 50 runs (spin-polarised): from 31 s (96 atoms, 3 k-points) to 4.7 min (160 atoms, 8 k-points) on 16 vCPUs, summing to 67 min.", "PBEsol+U single point, 2 runs (32 atoms, 12 k-points, spin-polarised): 28 to 35 s each on 4 vCPUs (AMD EPYC).", "PBEsol+U single point (32 atoms, 60 k-points, spin-polarised): 25 s on 16 vCPUs (AMD EPYC).", "PBEsol+U search for the lowest filling of the orbitals (32 atoms, 9 k-points, spin-polarised, light settings): 2.8 min on 4 vCPUs (AMD EPYC).", "PBEsol+U relaxation (32 atoms, 12 k-points, spin-polarised, 7 steps): 23 s on 16 vCPUs (AMD EPYC).", "PBEsol+U single point with band energies, 3 runs (32 atoms, 60 k-points, spin-polarised): from 30 s (bands at 10 k-points) to 50 s (bands at 50 k-points) on 16 vCPUs (AMD EPYC), summing to 2.0 min.", "PBEsol+U DFPT permittivity and Born charges with their ground state (32 atoms, 32 k-points, further k-points of its own for the field's response, spin-polarised): 2.5 min on 16 vCPUs (AMD EPYC).", "phono3py and FourPhonon, phonon Boltzmann transport with three-phonon scattering and randomly sampled four-phonon processes, after a fit of force constants to given forces (32 atoms, 147 three-phonon q-points): 7.1 min on 16 vCPUs (AMD EPYC).", "Together these used 22 vCPU-hours."]}}